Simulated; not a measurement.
{"formula": "Ru2TiGa", "space_group": "Fm-3m", "property": "orbital make-up of the electronic states", "method": {"name": "r²SCAN, with Löwdin's projections of the states", "program": "our DFT code", "known_error": "In our tests on 61 crystals, our DFT code and VASP agreed within 0.05 eV on a centre and 1 point on a share nine times in ten, but another choice of orbitals often changes a share by 10 to 60% of itself, and typically moves a centre by 0.1 eV, or by 0.3 for an early metal's d and 0.7 for a metal's p."}, "notes": ["Our DFT code projects the states on free atoms' orbitals, made orthogonal by Löwdin's method, and our own script averages over energy, so counts and shares are approximate.", "A shell's centre is the mean energy of the middle 80% of its filled states, over all its element's atoms, and its marks are the means around their 10% and 90% points. Its count includes its share of the bonds, so a formally empty shell has one too.", "Energies are from the Fermi level, and states are counted down to −12 eV, or −17 for Ti 3d, Ga 4s and Ga 4p. A shell may have gaps between its marks, so its centre is a mean and needn't be a level. Weight in a distant band can pull a mark far out, and the centre too.", "Densities of states are of both spins, and are converged to about 5%, except beside narrow peaks and in dips. Those at the Fermi level are averaged over about 0.1 eV, so beside a steep edge they take in its tail.", "The rest of the states lies in shells that aren't named, such as most elements' outer s, or in no orbital, as between the atoms. Most metals' empty p shells aren't projected on, so their neighbours' counts and shares take in part of that weight."], "values": {"filled_shells": {"Ru 4d": {"electrons_per_atom": 7.4, "centre_eV": -2.08, "lower_mark_eV": -4.1, "upper_mark_eV": -0.5}, "Ti 3d": {"electrons_per_atom": 2.7, "centre_eV": -2.04, "lower_mark_eV": -4.4, "upper_mark_eV": -0.4}, "Ga 4s": {"electrons_per_atom": 1.1, "centre_eV": -6.9, "lower_mark_eV": -8.2, "upper_mark_eV": -1.4}, "Ga 4p": {"electrons_per_atom": 2.3, "centre_eV": -3.19, "lower_mark_eV": -4.9, "upper_mark_eV": -0.6}}, "states_at_the_fermi_level_per_eV_per_atom": 0.79, "mean_states_per_eV_per_atom_in_ranges_from_the_fermi_level": {"−1.5 to 0 eV": 1.3, "−0.3 to 0 eV": 1.12, "0 to 0.3 eV": 0.6, "0 to 1.5 eV": 0.17}, "shares_at_the_fermi_level_percent": {"Ru 4d": 65, "Ti 3d": 15, "Ga 4p": 13, "Ga 4s": 2, "the rest": 5}, "states_at_the_fermi_level_per_eV_per_atom_of_its_element": {"Ru 4d": 1.03, "Ti 3d": 0.47, "Ga 4s": 0.065, "Ga 4p": 0.4}}, "structure": {"cell": {"a": 6.06}, "sites": [["Ru", "8c", 0.25, 0.25, 0.25], ["Ti", "4a", 0, 0, 0], ["Ga", "4b", 0.5, 0.5, 0.5]], "relaxed_in": "r²SCAN", "starting_structure": "a calculated one from the Open Quantum Materials Database"}, "ground_state": {"method": "r²SCAN", "program": "our DFT code", "energy_above_hull_meV_per_atom": 0, "magnetic_order": "none"}, "notes_on_the_results": {"notes": ["Within 1.5 eV of the Fermi level the density of states, per eV and atom and averaged over about 0.1 eV, is highest (1.86) at −1.00 eV. It stays above half of that from −1.83 to −0.73 eV, which reaches beyond those 1.5 eV. Within 1.5 eV of the Fermi level it is lowest (0.011) at +1.35 eV."]}, "run_times": {"this_property": ["Our DFT code, r²SCAN single point with density of states (4 atoms, 10×10×10 k-mesh, 19×19×19 k-mesh for the density of states): 11 s on 4 vCPUs (AMD EPYC)."]}}